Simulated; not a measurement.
{"formula": "Sr3TaO6", "space_group": "P2_1/c", "property": "Raman spectrum", "method": {"name": "harmonic modes at Γ, from force constants by displacements in r²SCAN", "program": "The DFT code, with our own scripts for the modes and their symmetries", "known_error": "In our tests on 8 metals, half of 23 measured Raman lines were met within 2.1%, but three were 13 to 15% off; none of those crystals had an imaginary mode at Γ."}, "notes": ["Only a few kinds of bond are examined in naming a mode's motion, so it may also stretch others.", "The lines' areas aren't calculated.", "Scattering by magnons is left out.", "The k-points can move a metal's low modes far: in our tests a denser mesh raised one by half in one metal, and made a large imaginary one real in another.", "The values leave out spin–orbit coupling.", "The remaining notes are on the crystal's structure and ground state.", "r²SCAN can give a metal moments that are too large, or that the real one lacks, and can choose the wrong order."], "caution": "Some of these results are doubtful; see the notes after them.", "values": {"lines_allowed_by_symmetry": 24, "strongest_line_cm-1": null, "strongest_line_percent_of_area": null, "strongest_line_efficiency_1e-9_per_cm_per_sr": null, "total_efficiency_1e-9_per_cm_per_sr": null, "lines": [{"frequency_cm-1": 84, "symmetry": "Ag", "kinetic_energy_and_motion": "Sr 75%, O 25%"}, {"frequency_cm-1": 94, "symmetry": "Bg", "kinetic_energy_and_motion": "Sr 79%, O 21%"}, {"frequency_cm-1": 112, "symmetry": "Ag", "kinetic_energy_and_motion": "Sr 71%, O 29%"}, {"frequency_cm-1": 123, "symmetry": "Bg", "kinetic_energy_and_motion": "Sr 94%"}, {"frequency_cm-1": 128, "symmetry": "Ag", "kinetic_energy_and_motion": "Sr 90%"}, {"frequency_cm-1": 144, "symmetry": "Bg", "kinetic_energy_and_motion": "Sr 83%, O 17%"}, {"frequency_cm-1": 166, "symmetry": "Bg", "kinetic_energy_and_motion": "O 76%, Sr 24%; turns TaO₆ groups"}, {"frequency_cm-1": 187, "symmetry": "Ag", "kinetic_energy_and_motion": "O 59%, Sr 41%; turns TaO₆ groups"}, {"frequency_cm-1": 195, "symmetry": "Bg", "kinetic_energy_and_motion": "O 91%; turns TaO₆ groups"}, {"frequency_cm-1": 204, "symmetry": "Ag", "kinetic_energy_and_motion": "O 83%, Sr 17%; turns TaO₆ groups"}, {"frequency_cm-1": 241, "symmetry": "Bg", "kinetic_energy_and_motion": "O 92%; turns TaO₆ groups"}, {"frequency_cm-1": 256, "symmetry": "Ag", "kinetic_energy_and_motion": "O 95%; turns TaO₆ groups"}, {"frequency_cm-1": 331, "symmetry": "Ag", "kinetic_energy_and_motion": "O 99%; bends TaO₆ groups"}, {"frequency_cm-1": 353, "symmetry": "Bg", "kinetic_energy_and_motion": "O 99%; bends TaO₆ groups"}, {"frequency_cm-1": 391, "symmetry": "Ag", "kinetic_energy_and_motion": "O 100%; bends TaO₆ groups"}, {"frequency_cm-1": 403, "symmetry": "Bg", "kinetic_energy_and_motion": "O 99%; bends TaO₆ groups"}, {"frequency_cm-1": 410, "symmetry": "Ag", "kinetic_energy_and_motion": "O 100%; bends TaO₆ groups"}, {"frequency_cm-1": 433, "symmetry": "Bg", "kinetic_energy_and_motion": "O 100%; bends TaO₆ groups"}, {"frequency_cm-1": 520, "symmetry": "Ag", "kinetic_energy_and_motion": "O 100%; stretches Ta–O antisymmetrically"}, {"frequency_cm-1": 531, "symmetry": "Bg", "kinetic_energy_and_motion": "O 100%; stretches Ta–O antisymmetrically"}, {"frequency_cm-1": 544, "symmetry": "Ag", "kinetic_energy_and_motion": "O 100%; stretches Ta–O antisymmetrically"}, {"frequency_cm-1": 569, "symmetry": "Bg", "kinetic_energy_and_motion": "O 100%; stretches Ta–O antisymmetrically"}, {"frequency_cm-1": 702, "symmetry": "Bg", "kinetic_energy_and_motion": "O 100%; stretches Ta–O symmetrically"}, {"frequency_cm-1": 736, "symmetry": "Ag", "kinetic_energy_and_motion": "O 100%; stretches Ta–O symmetrically"}], "optical_modes_by_where_symmetry_allows_them": {"Raman": "12Ag + 12Bg", "infrared": "17Au + 16Bu"}}, "structure": {"cell": {"a": 5.89, "b": 6.157, "c": 10.216, "beta": 124.61}, "sites": [["Sr", "2a", 0, 0, 0], ["Sr", "4e", 0.2226, 0.0535, 0.7415], ["Ta", "2d", 0.5, 0, 0.5], ["O", "4e", 0.1799, 0.1772, 0.4523], ["O", "4e", 0.2586, 0.7359, 0.4293], ["O", "4e", 0.392, 0.0537, 0.2793]], "relaxed_in": "r²SCAN", "starting_structure": "a calculated one from the Alexandria database"}, "ground_state": {"method": "r²SCAN", "program": "dft", "energy_above_hull_meV_per_atom": 83, "magnetic_order": "ferromagnetic", "kind_of_order_is_decided_in_this_method": false}, "notes_on_the_results": {"notes": ["In r²SCAN the crystal has no gap, so any laser would be in resonance.", "Unless it comes from the unevenness of this run's forces, an imaginary frequency means that in r²SCAN the crystal would distort along that vibration. Moving the atoms along the vibration at 160i cm⁻¹ would lower the space group to P2_1.", "The forces are far from proportional to the displacements, so these frequencies are rough.", "An imaginary mode, Au at 160i cm⁻¹, isn't Raman-active, and so isn't among the lines.", "Its harmonic spectrum, by frozen waves, has a mode of 142i cm⁻¹ at Γ, so the crystal may distort at 0 K, and all of this is for the undistorted structure. r²SCAN can invent an imaginary mode in a magnetic metal: in our test it gave a stable ferromagnet (hcp Co) a large one, in two programs.", "The remaining notes are on the crystal's structure and ground state.", "The magnetic order is undecided, since the lowest states are too close to rank with confidence.", "The crystal's carriers and moments are those of holes in its anions' p bands. A functional without exact exchange spreads such holes too far, and so can a hybrid on the same symmetric structure. A real crystal would probably trap them, on single anions or in bonds between two, and not be a magnetic metal."]}, "run_times": {"this_property": ["r²SCAN finite-difference Γ-point phonons with their ground state (20 atoms, 294 k-points, spin-polarised): 2.0 h on 16 vCPUs (AMD EPYC)."]}}